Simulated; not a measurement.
{"formula": "SnNbF6", "space_group": "C2/m", "property": "orbital make-up of the electronic states", "method": {"name": "r²SCAN, with Löwdin's projections of the states", "program": "our DFT code", "known_error": "In our tests on 61 crystals, our DFT code and VASP agreed within 0.05 eV on a centre and 1 point on a share nine times in ten, but another choice of orbitals often changes a share by 10 to 60% of itself, and typically moves a centre by 0.1 eV, or by 0.3 for an early metal's d and 0.7 for a metal's p."}, "notes": ["Our DFT code projects the states on free atoms' orbitals, made orthogonal by Löwdin's method, and our own script averages over energy, so counts and shares are approximate.", "A shell's centre is the mean energy of the middle 80% of its filled states, over all its element's atoms, and its marks are the means around their 10% and 90% points. Its count includes its share of the bonds, so a formally empty shell has one too.", "What a shell has below the lowest energy that is counted, as in the 2s bands of N, O and F, is left out, so its count can be short.", "Energies are from the valence-band top, and states are counted down to −12 eV, or −17 for Sn 5s. A shell may have gaps between its marks, so its centre is a mean and needn't be a level. Weight in a distant band can pull a mark far out, and the centre too.", "The shares of the highest filled and the lowest empty state are means over any states that are degenerate with them. Those within 0.3 eV can differ, since a flatter band nearby can outweigh that state.", "The rest of the states lies in shells that aren't named, such as most elements' outer s, or in no orbital, as between the atoms. Most metals' empty p shells aren't projected on, so their neighbours' counts and shares take in part of that weight.", "These states are calculated without spin–orbit coupling, which would split Sn 5p.", "The remaining notes are on the crystal's structure and ground state.", "r²SCAN can choose the wrong magnetic order, or give one to a crystal that really has none."], "caution": "The crystal's structure or ground state is in some doubt; see the notes after the results.", "structure": {"cell": {"a": 9.697, "b": 6.296, "c": 5.795, "beta": 121.13}, "sites": [["Sn", "2a", 0, 0, 0], ["Nb", "2d", 0, 0.5, 0.5], ["F", "4i", 0.2825, 0, 0.1632], ["F", "8j", 0.0557, 0.2699, 0.3298]], "relaxed_in": "r²SCAN", "starting_structure": "a calculated one from the Alexandria database"}, "values": {"filled_shells": {"Sn 5s": {"electrons_per_atom": 1.9, "centre_eV": -5.59, "lower_mark_eV": -9.8, "upper_mark_eV": -3.0}, "Sn 5p": {"electrons_per_atom": 0.6, "centre_eV": -7.69, "lower_mark_eV": -8.7, "upper_mark_eV": -5.6}, "Nb 4d": {"electrons_per_atom": 2.5, "centre_eV": -5.67, "lower_mark_eV": -8.8, "upper_mark_eV": -0.1}, "F 2p": {"electrons_per_atom": 5.6, "centre_eV": -6.74, "lower_mark_eV": -8.4, "upper_mark_eV": -5.8}}, "shares_within_0.3_eV_of_the_valence_band_top_percent": {"Nb 4d": 74, "F 2p": 19, "Sn 5p": 2, "the rest": 5}, "shares_within_0.3_eV_of_the_conduction_band_bottom_percent": {"Nb 4d": 75, "F 2p": 17, "Sn 5p": 3, "the rest": 5}, "shares_of_the_highest_filled_state_percent": {"Nb 4d": 74, "F 2p": 22, "Sn 5s": 1, "the rest": 3}, "shares_of_the_lowest_empty_state_percent": {"Nb 4d": 74, "F 2p": 13, "Sn 5p": 10, "the rest": 3}, "other_spins_edge_below_the_valence_band_top_eV": 2.82, "other_spins_edge_above_the_conduction_band_bottom_eV": 0.41, "top_and_bottom_have_opposite_spins": false}, "ground_state": {"method": "r²SCAN", "program": "our DFT code", "energy_above_hull_meV_per_atom": 99, "magnetic_order": "ferromagnetic", "kind_of_order_is_decided_in_this_method": false}, "notes_on_the_results": {"notes": ["The remaining notes are on the crystal's structure and ground state.", "The crystal's relaxation began in space group Fm-3m with 8 atoms in the primitive cell, and didn't keep that symmetry.", "The magnetic order is undecided, since the lowest states are too close to rank with confidence.", "The gap depends on the order: in r²SCAN and on the same k-points, another state, with opposed spins and no net moment, has a gap that is 0.16 eV wider.", "Without a U, the gap in r²SCAN of a compound with moments on an open d shell can be several times too narrow."]}, "run_times": {"this_property": ["Our DFT code, r²SCAN single point with density of states (32 atoms, 75 k-points, 600-point k-mesh for the density of states, spin-polarised): 14 min on 16 vCPUs (AMD EPYC)."]}}